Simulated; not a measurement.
{"formula": "Mg2Hf2Pt3", "space_group": "R-3m", "property": "optical response and colour of a metal", "method": {"name": "r²SCAN", "program": "dft", "known_error": "In our tests on 21 metals, its reflectance near 633 nm missed the measured one by 4 percentage points in the median, but by 19 to 28 in copper, TiN and AuAl₂, and in an earlier test by 38 in VN."}, "notes": ["The spectrum is that of independent particles, without local fields or spin–orbit coupling. The free electrons' damping isn't calculated, but taken as 0.1 eV. The transitions between bands are smeared by 0.1 eV, and their lifetimes, which would smooth peaks and dips, are left out.", "A reflectance is a flat surface's at normal incidence, and the colour is that of its mirror reflection in daylight. They and ε are means over polarisations. The film is free-standing and has that mean ε, and the sunlight is AM1.5G. The sphere is far smaller than the wavelength, and a value for a range is a mean over photon energy.", "The lowest plasmon is taken as the first energy at which ε₁ rises through zero with an ε₂ under 2, or under 5 if that zero is sharp. The strongest peak of energy loss can lie far higher. Over 8 eV ε₁ often grazes zero, so the plasmon can be many eV wide, and another zero could have counted. Its energy hasn't been tested against measurement."], "structure": {"cell": {"a": 4.598, "c": 21.698}, "sites": [["Mg", "6c", 0, 0, 0.1319], ["Hf", "6c", 0, 0, 0.3834], ["Pt", "3a", 0, 0, 0], ["Pt", "6c", 0, 0, 0.2573]], "relaxed_in": "r²SCAN", "starting_structure": "a calculated one from the Alexandria database"}, "values": {"unscreened_plasma_energy_of_free_electrons_eV": 2.86, "least_unscreened_plasma_energy_over_polarisations_eV": 2.35, "polarisation_of_plasmon_and_onset": "across c", "lowest_plasmon_eV": 13.87, "interband_onset_eV": null, "reflectance_percent": {"450 nm": 40, "550 nm": 59, "633 nm": 61, "650 nm": 60}, "permittivity_at_633_nm": {"ε1": -4.9, "ε2": 24}, "interband_ε2": {"0.5 eV": 63, "0.75 eV": 33, "1 eV": 27, "1.25 eV": 25, "1.5 eV": 27, "2 eV": 22, "3 eV": 6.5, "5 eV": 11}, "plasmonic_quality_−ε1/ε2_at_633_nm": 0.21, "colour_CIELAB": {"L*": 81, "a*": -3, "b*": 18, "C*": 18}, "sunlight_absorbed_by_an_opaque_piece_percent": 45, "daylight_through_a_10_nm_film_percent": 29, "width_of_hyperbolic_range_eV": 0.0, "absorption_of_a_small_sphere_in_water_um2_per_um3": {"400 to 700 nm": 23, "700 to 1350 nm": 4.9}, "mean_interband_ε2_from_800_to_2500_nm": 32}, "ground_state": {"method": "r²SCAN", "program": "dft", "energy_above_hull_meV_per_atom": 54, "magnetic_order": "none"}, "notes_on_the_results": {"notes": ["The free electrons' plasma energy is 2.86 eV (3.1 across c and 2.4 along c). The plasmon is given for light polarised across c, where the crystal conducts best. That polarisation's ε₁ first rises through zero at 0.95 eV, but with an ε₂ of 28 that is too damped to count as a plasmon. The lowest zero that is sharp, or has little loss, is the plasmon at 13.87 eV.", "Up to 8 eV, the mean ε₂ of the transitions between bands has a local peak of 12 at 5.3 eV. For light polarised across c, the ε₂ of the transitions between bands is already over 1 at 0.3 eV, the lowest energy that is looked at, so no onset is given. A clear window, in which it stays under 1 just above the plasmon, is looked for only where the plasmon lies under 5 eV.", "Between 0.5 and 5 eV, a small sphere of it in water absorbs with its most prominent peak at 2.77 eV, where its cross-section for each volume is 35 μm² per μm³ and ε is −2.7 + 7.7i for the polarisation that absorbs most. The sphere's plasmon needs ε₁ near −3.5 and a small ε₂.", "From 5.37 eV to 6.08 eV, ε₁ is negative for one polarisation and positive for another, and that is the widest of several such stretches. But to count as hyperbolic it has to be larger in size than ε₂ in both, and no such range is 0.05 eV wide. Within that stretch it comes nearest at 5.42 eV, where ε is −0.87 + 13i across c and 0.56 + 9.5i along c."]}, "run_times": {"this_property": ["r²SCAN single point with independent-particle optics (7 atoms, 500 k-points, 128 bands, k·p interpolation between the k-points): 2.1 min on 4 vCPUs (Intel Xeon)."]}}